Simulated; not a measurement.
{"material": "amorphous ScTaO₄ on monolayer MoS₂", "family": "amorphous insulators on monolayer channels", "design": {"channel": "MoS2", "host": "Ta", "guest": "Sc", "share": 0.5, "nitrogen": 0}, "what": "one periodic stack of amorphous ScTaO₄ and monolayer MoS₂, with two interfaces", "formula": "Mo12Sc19Ta19H8O80S24", "method": "A stack is periodic, with one perfect trigonal prismatic sheet of 12 formula units between the two faces of a film of the insulator. The film was melted and quenched alone by the learned potential PET-MAD, with every mass set to 25 u, and four hydrogens on each face, which extra anions balance (two H₂O in an oxide). Restraints kept it within 21 Å, the anions apart, and each hydrogen on an anion near its face. That potential, with D3's dispersion, laid the sheet on the film and set the stack's height. Then r²SCAN+rVV10 relaxed its atoms for up to about eight steps at Γ, and r²SCAN at one other k-point lined up the sheet and the film's middle by the potentials at their atoms. The insulator's edges are medians over 6 cells of the glass alone, which PET-MAD quenched and r²SCAN relaxed. They are from PBE0 with 1/ε∞ of exact exchange, in one snapshot of PET-MAD's zero-point and 300 K vibrations. The sheet is cut from the 2H crystal, as r²SCAN+rVV10 relaxes that. Its edges are the free sheet's in HSE06, each moved as spin–orbit coupling moves r²SCAN's. The code is our DFT code, but for the crystal, the spin–orbit shifts and the glass's ε∞, which are VASP's.", "check_against_measurements": {"summary": "This method failed its check, against 20 barriers for holes by photoemission on MoS₂ and WS₂ of one or more layers. A change of insulator was 1.31 eV off (root mean square), where 0.5 was allowed and predicting no change gives 1.28. The values were 1.0 eV off, and the worst, one each of TiO₂ and ZnO, 2.5 eV. Three changes of channel on silica were 0.95 eV off, against 0.57. Six conduction edges by internal photoemission were from 0.4 eV too low to 1.4 eV too high. These figures are from before hydrogen was tethered to the anions in the melt. The channel's gap, which the barrier for electrons subtracts, is unchecked, as are the density, the permittivity and the bonds.", "properties": {}}, "caveats": ["The barriers rest on the dipoles of the film's faces, which the potential and the assumed amount of hydrogen set, and the standard errors leave that out. The potential feels no long-range field, and nothing keeps a film unpolarised. So a stack's barriers are for the film's middle, between faces whose own can differ by 2 eV. An insulator that is grown on a sheet may meet it quite differently, and its screening of the sheet's gap isn't included.", "A stack has a gap if r²SCAN gives it over 0.3 eV at its one k-point. The others are averaged in, and the mean is unsound if they are the majority.", "By our own rule, a cell is partly crystallised if its cations' strongest Bragg peak is over half a perfect crystal's. Glassy ones have 0.15 to 0.4 of it, and some lie between.", "The hybrid's gaps of these glasses can miss those of real films by about 2 eV either way. Silica's is 9.9 eV against a measured 8.9 (Afanas'ev and Stesmans, 2000).", "The quick quench leaves defects in some films, such as molecules of water, or silicon with under four anions."], "this_stack": {"electron_barrier_ev": 1.664, "hole_barrier_ev": 1.994, "r2scan_gap_at_one_k_point_ev": 2.126}, "mean_of_all_stacks": {"electron_barrier_ev": 1.672, "hole_barrier_ev": 1.987, "percent_with_a_gap": 100.0}, "partly_crystallised": false, "strongest_bragg_peak_of_the_cations": 0.336, "closest_pair_across_without_hydrogen": {"atoms": "S–O", "angstrom": 3.05}, "hydrogens_on_no_anion": 0, "quench_ps": 13.8, "structure_from_learned_potential": {"lattice_angstrom": [[11.0, 0.0, 0.0], [-5.5, 9.526, 0.0], [0.0, 0.0, 25.421]], "sites_fractional": [["Mo", 0.1693, 0.6703, 0.0677], ["S", 0.8351, 0.337, 0.0064], ["S", 0.8358, 0.3366, 0.1286], ["Mo", 0.3351, 0.0034, 0.0668], ["S", 0.0011, 0.6698, 0.0075], ["S", 0.0014, 0.6707, 0.1287], ["Mo", 0.168, 0.1703, 0.0665], ["S", 0.8353, 0.8373, 0.0061], ["S", 0.8344, 0.8374, 0.1283], ["Mo", 0.3351, 0.5046, 0.067], ["S", 0.0008, 0.1702, 0.0057], ["S", 0.0012, 0.1701, 0.1279], ["Mo", 0.5015, 0.8367, 0.0674], ["S", 0.1683, 0.5041, 0.0062], ["S", 0.1685, 0.5032, 0.1285], ["Mo", 0.5022, 0.3372, 0.067], ["S", 0.1683, 0.0031, 0.0056], ["S", 0.1697, 0.0055, 0.1276], ["Mo", 0.6678, 0.6707, 0.0669], ["S", 0.3356, 0.3379, 0.0058], ["S", 0.3356, 0.3381, 0.1275], ["Mo", 0.8346, 0.0034, 0.067], ["S", 0.5014, 0.6708, 0.0059], ["S", 0.5017, 0.6705, 0.1283], ["Mo", 0.6685, 0.1698, 0.0674], ["S", 0.3352, 0.8365, 0.0062], ["S", 0.3357, 0.8382, 0.1286], ["Mo", 0.834, 0.5025, 0.0678], ["S", 0.5021, 0.1701, 0.0059], ["S", 0.5012, 0.1703, 0.1282], ["Mo", 0.0018, 0.838, 0.0675], ["S", 0.6689, 0.504, 0.0061], ["S", 0.6677, 0.505, 0.1281], ["Mo", 0.0021, 0.337, 0.0672], ["S", 0.668, 0.0031, 0.0061], ["S", 0.6685, 0.0033, 0.1285], ["Ta", 0.0386, 0.353, 0.352], ["Ta", 0.0398, 0.1521, 0.5641], ["O", 0.9167, 0.8784, 0.818], ["O", 0.2314, 0.8477, 0.5648], ["O", 0.1468, 0.0714, 0.7362], ["Sc", 0.7953, 0.7006, 0.3721], ["O", 0.1135, 0.6604, 0.2631], ["O", 0.8757, 0.6181, 0.3133], ["Ta", 0.6488, 0.3754, 0.6528], ["Ta", 0.0043, 0.863, 0.4682], ["Ta", 0.8698, 0.2409, 0.4868], ["O", 0.2234, 0.2004, 0.5418], ["Sc", 0.2452, 0.2521, 0.4627], ["Ta", 0.2287, 0.5111, 0.7539], ["O", 0.917, 0.3254, 0.2985], ["O", 0.0678, 0.3129, 0.7509], ["O", 0.4363, 0.089, 0.5161], ["O", 0.6677, 0.2768, 0.3466], ["O", 0.9652, 0.8799, 0.3372], ["Sc", 0.7494, 0.156, 0.6148], ["O", 0.0933, 0.8904, 0.2388], ["O", 0.0174, 0.9491, 0.5344], ["Sc", 0.3365, 0.1444, 0.699], ["Ta", 0.353, 0.8967, 0.5122], ["O", 0.8425, 0.8485, 0.7186], ["O", 0.3691, 0.475, 0.7651], ["O", 0.0397, 0.2307, 0.4889], ["O", 0.6712, 0.7458, 0.3284], ["O", 0.8385, 0.0894, 0.548], ["O", 0.4559, 0.3658, 0.5047], ["Sc", 0.4088, 0.2087, 0.5706], ["O", 0.8308, 0.8409, 0.4487], ["O", 0.1841, 0.1917, 0.2384], ["O", 0.2675, 0.2833, 0.672], ["Sc", 0.3058, 0.8385, 0.706], ["O", 0.8156, 0.342, 0.6579], ["Ta", 0.259, 0.2806, 0.3049], ["O", 0.1075, 0.544, 0.3726], ["O", 0.5763, 0.6826, 0.6588], ["O", 0.7208, 0.0693, 0.4599], ["O", 0.7712, 0.5254, 0.7022], ["O", 0.8923, 0.2664, 0.4054], ["Sc", 0.5754, 0.5543, 0.5488], ["O", 0.9974, 0.0355, 0.627], ["O", 0.8661, 0.5113, 0.8525], ["O", 0.1184, 0.8166, 0.6833], ["O", 0.6596, 0.9483, 0.632], ["O", 0.9479, 0.661, 0.772], ["Sc", 0.105, 0.9076, 0.605], ["O", 0.2815, 0.6909, 0.4762], ["Sc", 0.0427, 0.8721, 0.7514], ["O", 0.1366, 0.5406, 0.8166], ["O", 0.7788, 0.5118, 0.6009], ["O", 0.548, 0.6462, 0.4833], ["Sc", 0.7938, 0.8386, 0.6384], ["O", 0.9945, 0.7014, 0.5108], ["Ta", 0.5876, 0.3747, 0.4506], ["O", 0.9636, 0.7134, 0.4146], ["O", 0.4024, 0.2249, 0.4215], ["O", 0.5609, 0.8279, 0.423], ["O", 0.6642, 0.6121, 0.7947], ["Ta", 0.3978, 0.6318, 0.4435], ["Sc", 0.9539, 0.6167, 0.6617], ["O", 0.0509, 0.5221, 0.7094], ["O", 0.6841, 0.3701, 0.229], ["O", 0.3865, 0.6467, 0.3684], ["O", 0.6281, 0.8771, 0.796], ["O", 0.1912, 0.8359, 0.7915], ["O", 0.2011, 0.433, 0.298], ["Ta", 0.9079, 0.3278, 0.721], ["O", 0.4665, 0.0299, 0.398], ["O", 0.6898, 0.2782, 0.4519], ["O", 0.4139, 0.0265, 0.7221], ["Sc", 0.7543, 0.4903, 0.7824], ["O", 0.7804, 0.3156, 0.7696], ["O", 0.2886, 0.4401, 0.4415], ["O", 0.8714, 0.1593, 0.6851], ["O", 0.2695, 0.5156, 0.6803], ["O", 0.2193, 0.8753, 0.4541], ["O", 0.9127, 0.76, 0.625], ["O", 0.5055, 0.8655, 0.5366], ["O", 0.3908, 0.5805, 0.5758], ["O", 0.9727, 0.4601, 0.481], ["O", 0.1372, 0.0388, 0.4327], ["O", 0.0766, 0.313, 0.6006], ["Sc", 0.7912, 0.4111, 0.2916], ["O", 0.5186, 0.3374, 0.7102], ["Ta", 0.0439, 0.64, 0.8326], ["Ta", 0.6661, 0.1445, 0.3903], ["O", 0.2693, 0.1127, 0.3314], ["O", 0.0379, 0.5663, 0.5942], ["Ta", 0.8916, 0.5175, 0.5413], ["O", 0.684, 0.7708, 0.5653], ["O", 0.1267, 0.2428, 0.3659], ["O", 0.3481, 0.7571, 0.6374], ["O", 0.5141, 0.4079, 0.6118], ["O", 0.2089, 0.8471, 0.349], ["O", 0.3578, 0.7227, 0.7559], ["O", 0.2863, 0.0758, 0.6248], ["O", 0.5777, 0.1982, 0.6174], ["Ta", 0.565, 0.8227, 0.3439], ["Sc", 0.6834, 0.8733, 0.492], ["Sc", 0.4309, 0.4681, 0.6858], ["O", 0.6443, 0.511, 0.4012], ["O", 0.1247, 0.7555, 0.8925], ["Ta", 0.7518, 0.8015, 0.7837], ["Ta", 0.2899, 0.0285, 0.3912], ["O", 0.7186, 0.502, 0.5057], ["O", 0.4389, 0.3981, 0.3024], ["Sc", 0.0746, 0.1735, 0.6937], ["Sc", 0.0885, 0.6432, 0.4389], ["Sc", 0.2595, 0.6385, 0.3073], ["O", 0.8128, 0.3045, 0.549], ["Ta", 0.5105, 0.7717, 0.6076], ["O", 0.6894, 0.0232, 0.344], ["O", 0.4458, 0.7966, 0.2873], ["Sc", 0.2026, 0.5298, 0.6096], ["Ta", 0.0484, 0.7957, 0.3041], ["H", 0.2163, 0.2363, 0.2046], ["H", 0.1282, 0.6817, 0.226], ["H", 0.1079, 0.9848, 0.2351], ["H", 0.5955, 0.3681, 0.2299], ["H", 0.2683, 0.9061, 0.8117], ["H", 0.0831, 0.7418, 0.9271], ["H", 0.6474, 0.9722, 0.7918], ["H", 0.448, 0.7674, 0.7741]]}, "structure_after_r2scan": {"lattice_angstrom": [[11.0, 0.0, 0.0], [-5.5, 9.526, 0.0], [0.0, 0.0, 25.421]], "sites_fractional": [["Mo", 0.1722, 0.6922, 0.0709], ["S", 0.8377, 0.3583, 0.0093], ["S", 0.8394, 0.3585, 0.1324], ["Mo", 0.3386, 0.0254, 0.0704], ["S", 0.0041, 0.6914, 0.0103], ["S", 0.0043, 0.6912, 0.1322], ["Mo", 0.1714, 0.1921, 0.0701], ["S", 0.8382, 0.8587, 0.0093], ["S", 0.8382, 0.8588, 0.1324], ["Mo", 0.3385, 0.5261, 0.0707], ["S", 0.0043, 0.1919, 0.009], ["S", 0.0049, 0.1923, 0.1319], ["Mo", 0.5049, 0.8588, 0.0711], ["S", 0.172, 0.5261, 0.0092], ["S", 0.1716, 0.5253, 0.1323], ["Mo", 0.5055, 0.3587, 0.0707], ["S", 0.1713, 0.0248, 0.0089], ["S", 0.1722, 0.0259, 0.1311], ["Mo", 0.6716, 0.692, 0.0707], ["S", 0.3389, 0.3595, 0.0092], ["S", 0.3387, 0.359, 0.1316], ["Mo", 0.8382, 0.0253, 0.0708], ["S", 0.5052, 0.6926, 0.0094], ["S", 0.5051, 0.6921, 0.1324], ["Mo", 0.6719, 0.1921, 0.0711], ["S", 0.3386, 0.8584, 0.0094], ["S", 0.3383, 0.8592, 0.1325], ["Mo", 0.8372, 0.524, 0.0711], ["S", 0.5057, 0.1922, 0.0093], ["S", 0.5047, 0.1918, 0.1323], ["Mo", 0.0046, 0.859, 0.0709], ["S", 0.6717, 0.5252, 0.0093], ["S", 0.6713, 0.5255, 0.1322], ["Mo", 0.005, 0.3589, 0.0704], ["S", 0.6714, 0.0254, 0.0096], ["S", 0.6719, 0.0254, 0.1325], ["Ta", 0.0448, 0.3434, 0.353], ["Ta", 0.0402, 0.1465, 0.5621], ["O", 0.9128, 0.8663, 0.8171], ["O", 0.2305, 0.8419, 0.5633], ["O", 0.1454, 0.063, 0.734], ["Sc", 0.7885, 0.6966, 0.373], ["O", 0.0818, 0.6266, 0.2659], ["O", 0.8674, 0.6152, 0.3158], ["Ta", 0.6487, 0.3692, 0.6505], ["Ta", 0.0039, 0.8587, 0.467], ["Ta", 0.8659, 0.2327, 0.4857], ["O", 0.2217, 0.1928, 0.5382], ["Sc", 0.24, 0.2468, 0.4584], ["Ta", 0.2305, 0.5041, 0.7531], ["O", 0.9269, 0.3088, 0.2981], ["O", 0.0691, 0.3072, 0.7485], ["O", 0.4345, 0.0854, 0.5143], ["O", 0.6881, 0.2856, 0.3439], ["O", 0.9624, 0.8792, 0.337], ["Sc", 0.7487, 0.1501, 0.6136], ["O", 0.0883, 0.8761, 0.2389], ["O", 0.0155, 0.9434, 0.5332], ["Sc", 0.3367, 0.1371, 0.698], ["Ta", 0.3527, 0.8928, 0.511], ["O", 0.8411, 0.8396, 0.7176], ["O", 0.3685, 0.4656, 0.7651], ["O", 0.0367, 0.2231, 0.4874], ["O", 0.6667, 0.7416, 0.3272], ["O", 0.8374, 0.0837, 0.547], ["O", 0.4546, 0.3627, 0.5031], ["Sc", 0.4055, 0.2041, 0.5687], ["O", 0.8292, 0.8353, 0.4478], ["O", 0.181, 0.1842, 0.2381], ["O", 0.2696, 0.2773, 0.6708], ["Sc", 0.2992, 0.8274, 0.7059], ["O", 0.8161, 0.3371, 0.6559], ["Ta", 0.2637, 0.2726, 0.3039], ["O", 0.1014, 0.5335, 0.3715], ["O", 0.5747, 0.6775, 0.6582], ["O", 0.7171, 0.063, 0.4584], ["O", 0.7712, 0.5183, 0.7006], ["O", 0.8931, 0.2571, 0.4046], ["Sc", 0.5719, 0.5497, 0.5475], ["O", 0.9981, 0.0305, 0.6254], ["O", 0.8643, 0.5045, 0.8514], ["O", 0.1144, 0.8101, 0.6817], ["O", 0.6586, 0.9434, 0.6308], ["O", 0.9489, 0.6521, 0.7703], ["Sc", 0.1044, 0.9015, 0.6043], ["O", 0.2799, 0.6882, 0.4748], ["Sc", 0.0395, 0.865, 0.7507], ["O", 0.1339, 0.5332, 0.8147], ["O", 0.7786, 0.5056, 0.5991], ["O", 0.5464, 0.6436, 0.4822], ["Sc", 0.7936, 0.8344, 0.6372], ["O", 0.9941, 0.6957, 0.5083], ["Ta", 0.5847, 0.3696, 0.4496], ["O", 0.9634, 0.7108, 0.4122], ["O", 0.3989, 0.2193, 0.4194], ["O", 0.56, 0.8236, 0.4211], ["O", 0.6622, 0.6021, 0.7916], ["Ta", 0.3958, 0.6291, 0.4424], ["Sc", 0.9519, 0.6099, 0.6596], ["O", 0.0534, 0.5166, 0.7056], ["O", 0.698, 0.3829, 0.232], ["O", 0.3813, 0.643, 0.3673], ["O", 0.6248, 0.8663, 0.7958], ["O", 0.1893, 0.8286, 0.7904], ["O", 0.208, 0.4269, 0.2995], ["Ta", 0.9096, 0.3226, 0.7185], ["O", 0.4706, 0.031, 0.3938], ["O", 0.6873, 0.2725, 0.4497], ["O", 0.4098, 0.0156, 0.7208], ["Sc", 0.7544, 0.4826, 0.7808], ["O", 0.7836, 0.3104, 0.7677], ["O", 0.2828, 0.4382, 0.442], ["O", 0.8732, 0.1545, 0.6824], ["O", 0.2731, 0.5097, 0.6798], ["O", 0.2199, 0.8717, 0.4525], ["O", 0.9103, 0.7541, 0.6227], ["O", 0.5035, 0.8601, 0.536], ["O", 0.389, 0.5751, 0.5754], ["O", 0.9691, 0.4531, 0.4788], ["O", 0.1356, 0.0315, 0.4308], ["O", 0.0792, 0.3075, 0.5994], ["Sc", 0.8225, 0.4214, 0.2892], ["O", 0.5185, 0.3299, 0.7084], ["Ta", 0.0425, 0.6326, 0.8318], ["Ta", 0.673, 0.1471, 0.387], ["O", 0.2677, 0.1011, 0.329], ["O", 0.0368, 0.5603, 0.5918], ["Ta", 0.8904, 0.5113, 0.5391], ["O", 0.681, 0.7657, 0.5644], ["O", 0.1401, 0.2394, 0.3686], ["O", 0.3448, 0.7501, 0.6367], ["O", 0.5136, 0.4034, 0.6104], ["O", 0.2055, 0.8372, 0.3484], ["O", 0.358, 0.7158, 0.7551], ["O", 0.2848, 0.0708, 0.6232], ["O", 0.5767, 0.1919, 0.616], ["Ta", 0.5609, 0.8189, 0.3423], ["Sc", 0.6821, 0.8684, 0.4912], ["Sc", 0.4329, 0.4618, 0.6849], ["O", 0.6372, 0.5076, 0.4012], ["O", 0.1216, 0.7479, 0.8922], ["Ta", 0.7486, 0.7917, 0.7825], ["Ta", 0.2917, 0.0228, 0.3899], ["O", 0.7175, 0.4962, 0.5043], ["O", 0.4432, 0.3855, 0.2983], ["Sc", 0.0757, 0.1681, 0.6917], ["Sc", 0.0862, 0.6381, 0.4368], ["Sc", 0.2533, 0.6303, 0.3062], ["O", 0.8104, 0.2984, 0.5476], ["Ta", 0.5086, 0.7662, 0.6073], ["O", 0.6878, 0.0186, 0.3417], ["O", 0.4372, 0.7897, 0.2863], ["Sc", 0.2013, 0.5252, 0.6102], ["Ta", 0.0417, 0.79, 0.3059], ["H", 0.2257, 0.2275, 0.2052], ["H", 0.0932, 0.6479, 0.2286], ["H", 0.1089, 0.9725, 0.2341], ["H", 0.6116, 0.3826, 0.2398], ["H", 0.2677, 0.8988, 0.8103], ["H", 0.0751, 0.7361, 0.9257], ["H", 0.6446, 0.9611, 0.8013], ["H", 0.4498, 0.764, 0.7724]]}, "definitions": "The barrier for holes is the channel's valence edge less the insulator's, and that for electrons is the insulator's conduction edge less the channel's. By our own rule, the glass's valence edge passes over one filled level for every 20 anions, which in oxides usually puts it 0.2 to 0.7 eV under the highest, and with nitrogen can put it further. Its conduction edge passes over up to as many empty levels that are spread over fewer than ten atoms.", "run_times": ["r²SCAN and HSE06 on the channel in our DFT code, 2 runs (3 to 12 atoms): 8 to 30 s each on 16 vCPUs (AMD EPYC, Intel Xeon).", "melt, quench and vibrations of the glass with PET-MAD, 6 runs (102 atoms): 1,487 to 1,581 s each on 4 vCPUs (AMD EPYC).", "r²SCAN relaxation of the glass in our DFT code, 6 runs (102 atoms): 207 to 460 s each on 16 vCPUs (AMD EPYC).", "levels of the glass in our DFT code, once with HSE06 and twice with dielectric-dependent PBE0, 6 runs (102 atoms): 228 to 411 s each on 16 vCPUs (AMD EPYC).", "melt and quench of the film with PET-MAD, 16 runs (126 atoms): 1,460 to 3,200 s each on 4 vCPUs (AMD EPYC).", "relaxation of the sheet on the film with PET-MAD and D3, 16 runs (162 atoms): 313 to 910 s each on 4 vCPUs (AMD EPYC).", "r²SCAN+rVV10 relaxation of the stack in our DFT code, 15 runs (162 atoms): 59 to 222 s each on 16 vCPUs (AMD EPYC, Intel Xeon).", "r²SCAN+rVV10 relaxation of the stack in our DFT code, with no result as it stopped with an error, 2 runs: 212 to 232 s each on 16 vCPUs (Intel Xeon)."]}